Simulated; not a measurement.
{"film": "amorphous InGaZnO₄ (cooled at 3 K/ps)", "defect": "an oxygen vacancy", "method": "Plane-wave PAW DFT in VASP 6.6.1, with the potentials In_d, Ga_d_GW, Zn, O and H, at 450 eV, in a periodic amorphous cell of about 72 metal atoms, made self-consistent at the one k-point (¼, ¼, ¼). Each run begins with a rough one in PBEsol, which in a charged cell gives a BRMIX warning, as it starts from neutral atoms. Every run is a single point at a structure that r²SCAN relaxed in our DFT code, in a cell that a learned potential had quenched. A defect's structure is a minimum from a search about one site. It needn't be the lowest there, nor its charge the stable one. The cell has one defect for about 100 O, and a uniform background cancels any charge. Its O are matched to the perfect film's by the least movement, which also names any vacant site, and a distance from the defect is from the nearest of that site and its H. r²SCAN and LAK are meta-GGAs, and HSE06 is a screened hybrid. A quadrupole coupling, as NMR sees it, is C_Q = eQV_zz/h, where V_zz is the largest principal value in size of the electric field gradient at the nucleus, with the atoms at rest and no spin. η is that tensor's asymmetry, from 0 to 1, and near 1 the sign of C_Q means little. Q is 2.85783 for ²H, −25.58 for ¹⁷O, 772 for ¹¹⁵In, 107 for ⁷¹Ga and 122 for ⁶⁷Zn, in mb (Pyykkö, Mol. Phys. 116, 1328, 2018), the last good to 8%. The cores are frozen, so their polarisation is left out. The atoms described are any H, any hydroxyl's O, the nearest metal to any H on metal and, where electrons are trapped, the nearby metal or pair of metals whose spheres gain most s electrons in r²SCAN. Beside an H, those must also match the metals that hold the electrons in our DFT code. If that leaves no O or no metal, the most changed one is added, which is that within 4 Å whose 1s level the defect moves most, up or down. In, Ga and Zn count as bonded to O within 2.65, 2.35 and 2.5 Å, and to H within 2.45, 2.2 and 2.25, and H to O within 1.3.", "film's_making": "The film is modelled by 8 cubic, periodic and stoichiometric cells of 168 atoms, with no surface and no hydrogen of their own. A learned potential cooled each from a melt, at 3 K/ps from 1,900 to 700 K, at no pressure. r²SCAN relaxed the cells to zero pressure, though a cube keeps a shear stress of about 1 GPa, and aged them: it put a vacancy (neutral, and +2) or a proton at each O, or a hydride beside each metal atom, relaxed, undid that and relaxed again, and kept any form that was over 0.04 eV lower with no O–O or metal–metal bond. A wider search can still find lower ones. A sputtered or ALD film isn't made so, and its structure may differ.", "known_errors": "Against PySCF's r²SCAN with all electrons in 11 small molecules, the gradients at In, Ga and Zn were on average 10 to 12% too small with the usual potentials, and 2 to 4% with semicore ones, which free the next s and p shells. With either they were about 4% too small at O, and 3% too large at H. In four cells of amorphous InGaZnO₄, semicore potentials raised In's by 10%, Ga's by 9% and Zn's by 4%. No value here is corrected for that. In five defects' cells with the usual potentials, a cutoff of 600 eV or four k-points moved an element's in r²SCAN by under 1% on average. No larger cell was tried, and no second code has repeated a film.", "lab_check": "Against seven measured couplings of Zn, Ga and O in crystalline oxides and hydroxides, r²SCAN's median miss was 20%, which misses our bar of 15%, LAK's 20% and HSE06's 18%. r²SCAN's were 20 to 26% too small at three Ga, 43% at the one Zn, and up to 17% too large at three O. With semicore potentials, which we tried afterwards, its median miss was 18%. We found none at In or H, or in a film.", "series": "Quadrupole couplings: oxygen vacancies in amorphous InGaZnO₄ (cooled at 3 K/ps)", "cell": {"name": "cell 5, site 91", "atoms_with_no_defect": "In24 Ga24 Zn24 O96", "side_Å": 12.88, "film's_density_g/cm³": 5.88}, "charge": "0", "metals_about_the_vacant_site_in_the_perfect_film": "InGaZn", "atoms_within_4_Å_of_the_defect_or_described_below,_by_their_numbers_in_this_cell,_xyz_in_Å": "the vacant site: 0.00 0.00 0.00; In 12: 0.59 1.21 -0.98; O 141: -1.56 0.57 -0.77; Zn 49: 0.65 1.01 1.59; Ga 33: -1.89 -0.97 0.23; O 159: -0.88 -2.43 0.67; Zn 57: 0.87 -1.73 2.01; O 145: -0.84 2.31 1.45; O 123: -0.02 -0.23 2.97; O 105: 2.10 0.10 -2.17; O 147: 0.33 -2.07 -2.26; Ga 42: 2.07 -1.66 -1.61; Zn 53: -2.62 1.71 0.94; O 166: -2.83 -0.25 1.68; O 82: 1.78 -2.84 -0.20; O 104: 0.11 2.32 -2.72; Zn 59: -2.85 0.02 -2.26; O 139: 2.37 1.83 2.15; O 125: -3.32 -1.39 -0.95; O 138: 2.57 2.58 -0.82; O 84: 3.88 -0.22 -0.10; In 11: -0.07 -3.77 -1.03; Ga 37: -0.38 -1.24 -3.70", "about_this_form": ["In r²SCAN this form's highest filled level lies over the conduction edge or within 0.3 eV of it, so in a larger cell the band may take its electrons."], "nuclei": [{"nucleus": "¹⁷O of atom 145", "is": "the most changed O within 4 Å", "neighbours_(and_how_many_O_each_metal_has)": "Ga at 1.81 Å (4 O), Zn at 1.94 Å (5 O), Zn at 1.99 Å (3 O)", "from_the_defect_Å": 2.85, "in_the_perfect_film": "Ga at 1.84 Å (4 O), Zn at 2.02 Å (4 O), In at 2.18 Å (5 O), Zn at 2.20 Å (5 O)", "moved_from_there_Å": 0.37, "in_the_perfect_film_in_r²SCAN": {"C_Q_MHz": -2.14, "η": 0.19}, "C_Q_MHz": {"r²SCAN": 4.63, "LAK": 4.29, "HSE06": 4.82}, "η": {"r²SCAN": 0.54, "LAK": 0.57, "HSE06": 0.6}}, {"nucleus": "¹¹⁵In of atom 12", "is": "a metal with a share of the trapped electrons", "neighbours": "O at 2.12, 2.23, 2.25 and 2.41 Å; nearest metal Zn at 2.58 Å", "from_the_defect_Å": 1.67, "in_the_perfect_film": "O at 2.05, 2.12, 2.18, 2.18 and 2.35 Å; nearest metal Zn at 2.90 Å", "moved_from_there_Å": 0.97, "s_electrons_gained_in_r²SCAN": 0.17, "in_the_perfect_film_in_r²SCAN": {"C_Q_MHz": -299, "η": 0.64}, "C_Q_MHz": {"r²SCAN": -335, "LAK": -344, "HSE06": -359}, "η": {"r²SCAN": 0.96, "LAK": 0.9, "HSE06": 0.93}}, {"nucleus": "⁶⁷Zn of atom 49", "is": "a metal with a share of the trapped electrons", "neighbours": "O at 1.97, 1.98 and 1.99 Å; nearest metal In at 2.58 Å", "from_the_defect_Å": 1.99, "in_the_perfect_film": "O at 1.92, 1.93, 2.02 and 2.06 Å; nearest metal Zn at 2.85 Å", "moved_from_there_Å": 0.17, "s_electrons_gained_in_r²SCAN": 0.06, "in_the_perfect_film_in_r²SCAN": {"C_Q_MHz": 24.7, "η": 0.35}, "C_Q_MHz": {"r²SCAN": 11.6, "LAK": 11.3, "HSE06": 11.0}, "η": {"r²SCAN": 0.35, "LAK": 0.31, "HSE06": 0.27}}], "other_atoms_within_4_Å": {"columns": "the atom (and its neighbours), its distance from the defect in Å, C_Q in MHz in the perfect film in r²SCAN, the same here in r²SCAN, LAK and HSE06, and η here in r²SCAN", "rows": ["O 141 (InGaZn2, was InZn3) 1.83 2.56 -2.75 -2.79 -2.94 0.70", "Ga 33 (4 O) 2.14 12.3 -16.3 -16.4 -17.1 0.69", "O 159 (InGa2Zn) 2.66 -3.90 -4.43 -4.21 -4.57 0.11", "Zn 57 (4 O, was 5 O) 2.79 -15.4 20.0 20.5 20.4 0.73", "O 123 (InZn3) 2.98 -2.96 -3.60 -3.38 -3.74 0.54", "O 105 (InGaZn, was Ga2Zn) 3.03 -4.55 5.49 5.27 5.55 0.38", "O 147 (InGa2) 3.08 5.17 4.57 4.27 4.79 0.66", "Ga 42 (4 O) 3.10 27.4 32.1 32.2 33.1 0.72", "Zn 53 (5 O) 3.27 -17.9 23.7 24.3 -24.4 0.97", "O 166 (In2GaZn) 3.30 -2.16 -3.12 -2.89 -3.34 0.50", "O 82 (In2Ga, was In2GaZn) 3.36 3.03 4.20 3.94 4.45 0.55", "O 104 (InGaZn) 3.58 4.63 4.96 4.74 5.11 0.13", "Zn 59 (4 O) 3.64 -17.1 -23.6 -23.8 -24.1 0.93", "O 139 (InGaZn) 3.68 3.71 3.26 3.01 3.37 0.58", "O 125 (InGaZn2) 3.72 -2.34 1.02 1.04 1.07 0.82", "O 138 (In2GaZn) 3.73 2.42 2.94 2.92 3.17 0.40", "O 84 (InGa2) 3.89 3.13 3.69 3.47 3.84 0.36", "In 11 (6 O) 3.91 173 177 174 187 0.70", "Ga 37 (4 O) 3.92 -17.2 -17.1 -17.1 -18.1 0.30"]}, "run_times": ["r²SCAN ground state, with core levels and field gradients, in VASP, 2 runs (167 to 168 atoms): 746 to 863 s each on 16 vCPUs (AMD EPYC, Intel Xeon).", "LAK ground state, with core levels and field gradients, in VASP (167 atoms): 682 s on 16 vCPUs (Intel Xeon).", "HSE06 ground state, with core levels and field gradients, in VASP (167 atoms): 4,020 s on 16 vCPUs (AMD EPYC)."]}